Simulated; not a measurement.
{"film": "amorphous InGaZnO₄ of low density (5.53 g/cm³)", "defect": "one added H", "method": "Plane-wave PAW DFT in VASP 6.6.1, with the potentials In_d, Ga_d_GW, Zn, O and H, at 450 eV, in a periodic amorphous cell of about 72 metal atoms, made self-consistent at the one k-point (¼, ¼, ¼). Each run begins with a rough one in PBEsol, which in a charged cell gives a BRMIX warning, as it starts from neutral atoms. Every run is a single point at a structure that r²SCAN relaxed in our DFT code, in a cell that a learned potential had quenched. A defect's structure is a minimum from a search about one site. It needn't be the lowest there, nor its charge the stable one. The cell has one defect for about 100 O, and a uniform background cancels any charge. Its O are matched to the perfect film's by the least movement, which also names any vacant site, and a distance from the defect is from the nearest of that site and its H. r²SCAN and LAK are meta-GGAs, and HSE06 is a screened hybrid. A shift is a core electron's binding energy, as XPS sees it, less its element's mean in the perfect cell. An initial-state shift has no hole, and is that of the depth of r²SCAN's 1s level, for the metals too. A shift with the hole comes from the cost in total energy of taking an electron from one atom's O 1s, In 3d, Ga 2p or Zn 2p shell and out of the cell, while the valence electrons relax, without spin, and the atoms and the other core electrons are held. That cost less the 1s level's depth is set against its mean over eight O, or two atoms of that metal, drawn at random from the perfect cell, and the difference is added to the initial-state shift. A defect's cell is aligned with the perfect one on the levels of the half of the atoms that lie furthest from the defect. The atoms described are any hydroxyl's O, the nearest metal to any H on metal and, where electrons are trapped, the nearby metal or pair of metals whose spheres gain most s electrons in r²SCAN. Beside an H, those must also match the metals that hold the electrons in our DFT code. If that leaves no O or no metal, the most changed one is added, which is that within 4 Å whose 1s level the defect moves most, up or down. In, Ga and Zn count as bonded to O within 2.65, 2.35 and 2.5 Å, and to H within 2.45, 2.2 and 2.25, and H to O within 1.3.", "film's_making": "The film is modelled by 8 cubic, periodic and stoichiometric cells of 168 atoms, with no surface and no hydrogen of their own. A learned potential cooled each from a melt, at 10 K/ps from 1,900 to 700 K, in a swollen box that it then released, which left it less dense, with wider voids. r²SCAN relaxed the cells to zero pressure, though a cube keeps a shear stress of about 1 GPa, and aged them: it put a vacancy (neutral, and +2) or a proton at each O, or a hydride beside each metal atom, relaxed, undid that and relaxed again, and kept any form that was over 0.04 eV lower with no O–O or metal–metal bond. A wider search can still find lower ones. A sputtered or ALD film isn't made so, and its structure may differ.", "known_errors": "An initial-state shift can have the wrong sign beside a defect: in our first 450 or so defects, r²SCAN's hole added 0.4 to 1.0 eV at a hydroxyl, and took 0.3 to 1.0 eV from a metal with trapped electrons, 0.2 ± 0.1 from a hydride's metal and 0.1 ± 0.2 from an O beside a vacancy. Beside a charged defect that was alone, with no free carriers, the shifts would be roughly 0.2 eV higher for each positive charge and lower for each negative one, which can be 100% of them, and that isn't added. The few drawn atoms leave the zero of the shifts with a hole unsure by about 0.04 eV, or 8% of a shift of 0.5 eV. In five defects' cells, a cutoff of 600 eV or four k-points moved r²SCAN's shifts by at most 0.01 eV, or 2% of their mean size. Between gases, such shifts were within about 5% of those of PySCF with all electrons, though each metal had only two or three gases. No larger cell was tried, and no second code has repeated a film.", "lab_check": "Against hydroxyls' measured O 1s shifts in eight crystalline hydroxides and oxyhydroxides, r²SCAN's were 14% (0.16 eV) off on average, mostly too small, which passes our bar of 25%. LAK's and HSE06's were 12% off. In amorphous InGaZnO₄, ZnGa₂O₄ and ZnAl₂O₄, seven separations of O 1s from a metal's line, less the same in that metal's own oxide, were 92% (0.23 eV) off in r²SCAN, which misses that bar, though the sources themselves scatter by 0.1 to 0.3 eV. The shifts of metal–metal bonds in GaSe and InSe had the right sign and were 33% too small, but are too few for a test. No shift at a vacancy or a hydride was checked.", "series": "XPS shifts: added H atoms in amorphous InGaZnO₄ of low density (5.53 g/cm³)", "cell": {"name": "cell 2, site 116", "atoms_with_no_defect": "In24 Ga24 Zn24 O96", "side_Å": 12.94, "film's_density_g/cm³": 5.53}, "charge": "+1", "hydrogen_is": "a hydroxyl", "atoms_within_4_Å_of_the_defect_or_described_below,_by_their_numbers_in_this_cell,_xyz_in_Å": "H 168: 0.00 0.00 0.00; O 148: -0.67 0.52 -0.46; Zn 48: 0.11 0.48 -2.35; O 144: 2.21 0.12 -1.07; O 103: 1.29 1.90 1.01; Ga 44: -2.56 0.13 0.01; Ga 25: -0.50 2.48 0.67; O 116: 1.98 -1.42 1.77; O 146: -2.12 1.76 1.36; In 19: 2.95 0.42 1.01; O 84: -0.45 -1.35 -2.87; Zn 64: 0.94 -2.82 1.23; O 87: -2.88 -1.40 -1.04; O 164: -2.99 -0.72 1.59; Zn 49: -2.12 0.55 2.98; Zn 68: 2.70 1.95 -1.61; O 72: 1.19 2.08 -2.87; O 120: -1.06 3.50 -0.79; O 101: -3.35 1.37 -1.10; Zn 69: 1.17 2.14 2.94; O 82: -0.17 -3.82 0.19; Ga 36: 2.96 -0.94 -2.41", "atoms": [{"line": "O 1s of atom 148", "is": "a hydroxyl's O", "neighbours_(and_how_many_O_each_metal_has)": "Ga at 1.98 Å (5 O), Zn at 2.04 Å (5 O), Ga at 2.26 Å (5 O); H at 0.967 Å", "from_the_defect_Å": 0.97, "in_the_perfect_film": "Ga at 1.87 Å (5 O), Zn at 1.92 Å (5 O), Ga at 1.93 Å (5 O)", "moved_from_there_Å": 0.13, "initial-state_shift_in_r²SCAN_eV": 1.04, "of_which_the_change_from_the_perfect_film_eV": 1.81, "shift_with_the_hole_eV": {"r²SCAN": 1.79, "LAK": 1.9, "HSE06": 1.81}}, {"line": "Ga 2p of atom 44", "is": "the most changed metal within 4 Å", "neighbours": "O at 1.84, 1.84, 1.89, 1.98 and 2.15 Å; nearest metal Zn at 3.03 Å", "from_the_defect_Å": 2.56, "in_the_perfect_film": "O at 1.86, 1.87, 1.88, 1.91 and 2.23 Å; nearest metal Ga at 2.99 Å", "moved_from_there_Å": 0.1, "initial-state_shift_in_r²SCAN_eV": -0.16, "of_which_the_change_from_the_perfect_film_eV": 0.48, "shift_with_the_hole_eV": {"r²SCAN": -0.07, "LAK": -0.08, "HSE06": -0.07}}], "other_atoms_within_4_Å": {"columns": "the atom (and its neighbours), its distance from the defect in Å, its initial-state shift in r²SCAN, and the change in that from the perfect film, in eV", "rows": ["Zn 48 (5 O) 2.40 0.14 0.45", "O 144 (InGaZn2) 2.46 0.10 0.05", "O 103 (InGaZn) 2.51 -0.17 0.08", "Ga 25 (5 O) 2.61 0.15 0.34", "O 116 (In2GaZn) 3.01 0.52 0.01", "O 146 (InGa2Zn) 3.07 -0.05 0.38", "In 19 (6 O) 3.14 0.24 0.04", "O 84 (InGaZn) 3.21 0.01 0.09", "Zn 64 (3 O) 3.21 1.00 -0.05", "O 87 (In2Ga) 3.37 -0.29 0.09", "O 164 (Ga2Zn) 3.46 -0.33 0.16", "Zn 49 (5 O) 3.70 -0.68 0.05", "Zn 68 (4 O) 3.70 0.07 0.06", "O 72 (In2Zn2) 3.74 -0.07 0.12", "O 120 (GaZn2) 3.75 0.03 0.13", "O 101 (Ga2Zn) 3.79 -0.21 0.19", "Zn 69 (5 O) 3.82 -0.40 0.06", "O 82 (InZn2) 3.83 0.06 0.00", "Ga 36 (4 O) 3.93 0.06 0.01"]}, "initial-state_shifts_in_r²SCAN_of_the_cell's_95_O_other_than_a_hydroxyl's": {"mean_change_from_the_perfect_film_of_the_11_within_4_Å_eV": 0.12, "greatest_eV": {"here": 0.81, "at_the_same_sites_in_the_perfect_film": 0.8}, "number_over_+0.8_eV": {"here": 1, "at_the_same_sites_in_the_perfect_film": 1}}, "rough_addition_to_the_shifts_beside_the_defect_if_it_were_alone,_with_no_background_or_free_carriers,_as_a_point_charge_in_the_film's_calculated_static_permittivity_eV": 0.23, "mean_seconds_for_one_hole_on_16_vCPUs,_with_the_last_two_starting_from_r²SCAN's_orbitals": {"the start in PBEsol": 298, "r²SCAN": 596, "LAK": 581, "HSE06": 3253}, "run_times": ["r²SCAN ground state, with core levels and field gradients, in VASP, 2 runs (168 to 169 atoms): 448 to 1,280 s each on 16 vCPUs (Intel Xeon).", "single points with a core hole in r²SCAN, then LAK, then HSE06, in VASP, 2 runs (169 atoms): 3,768 to 5,694 s each on 16 vCPUs (Intel Xeon).", "LAK ground state, with core levels and field gradients, in VASP (169 atoms): 1,069 s on 16 vCPUs (Intel Xeon).", "HSE06 ground state, with core levels and field gradients, in VASP (169 atoms): 2,749 s on 16 vCPUs (Intel Xeon)."]}